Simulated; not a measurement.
{"material": "amorphous SiO₂/largely crystalline HfO₂ with an oxide layer of 75% C and 25% Lu", "family": "dipole layers between amorphous silica and largely crystalline hafnia", "design": {"dopant": "Lu", "codopant": "C", "share": 75}, "added_cations_1e14_per_cm2": {"C": 5.44, "Lu": 1.81}, "method": "Learned potentials made this structure. NEP89 quenched the two films, and PET-MAD relaxed them, and then, with every mass set to 25 u, melted the middle of the stack at 5000 K, held it at 3200 K for 4.5 ps, cooled it to 1400 K in 9 ps and then to 100 K, and relaxed it. r²SCAN at 500 eV (PAW, Γ point, dipole correction) then relaxed it for up to 12 steps, towards 0.12 eV/Å. Atoms tagged 0 stayed where the potentials put them, and those tagged 2 moved as one body. The undoped stacks' and crystalline oxides' values were calculated beforehand in the DFT code, with the same PAW files. A threshold shift is the vacuum step of a blank, which is the same stack with a layer of HfO₂, less this stack's. In trials with C alone, no chain of bonds joined the silica to the hafnia in 12 of 16 cells. The shift of such a cell is that of two separate faces with the oxide between them, and not of a bonded gate stack. About half of the carbon was free CO₂.", "check_against_measurements": "This method missed its check: for six elements, differences between mean shifts were 0.32 V off, where 0.25 was allowed and predicting no change gives 0.44. That supports a large change's direction, and not its size. The other quantities are unchecked. No measured shift was compared for C. No measured shift was compared for Lu.", "limits": "There is no silicon channel, gate metal or fixed charge, and the layer was put at the interface by hand. The potentials have no explicit long-range electrostatics. PET-MAD's energies favour large dipoles more than r²SCAN's do, so it probably exaggerates differences between layers. The slab's free faces can set its gap. The melt's height is fixed by an assumed volume for each oxide, which the added thickness mostly repeats.", "note": "This is one small glass. Its step scatters from glass to glass by 0.6 to 1.2 V, depending on the layer, so only the mean of many is a prediction. A state's shares are as the DFT code divides it among the atoms, and another division would give other shares.", "zero_of_the_shifts": "The blank only adds HfO₂ to HfO₂, which should shift nothing, yet its vacuum step lies 0.26 ± 0.05 V from that of the stack with no layer, for an unknown cause. So the zero of these shifts is unsure by about that much, and those from the blank were mostly more negative than the measured ones.", "threshold_shift_of_all_cells_V": {"mean": -0.466, "standard_error": 0.112, "cells": 119, "mean_from_the_stack_with_no_layer": -0.196}, "left_out_of_the_mean_because": "the gap was under 0.2 eV", "r2SCAN": {"vacuum_step_hafnia_less_silica_eV": -3.548, "slab_gap_eV": 0.027, "highest_filled_state_shares": {"O": 0.97, "Si": 0.03, "Hf": 0.0, "Lu": 0.0, "C": 0.0}, "lowest_empty_state_shares": {"O": 0.43, "Si": 0.0, "Hf": 0.56, "Lu": 0.0, "C": 0.0}, "threshold_shift_V": 2.458, "largest_force_left_eV_per_angstrom": 0.884, "dopants": {"C": {"effective_coordination_number": 2.11, "oxygen_bond_angstrom": 1.18, "share_of_its_oxygens_on_Si": 0.0, "share_of_its_oxygens_on_Hf": 0.23}, "Lu": {"effective_coordination_number": 6.11, "oxygen_bond_angstrom": 2.26, "share_of_its_oxygens_on_Si": 0.0, "share_of_its_oxygens_on_Hf": 0.85}}, "Si_O_Si_bridges": 47, "oxygens_on_one_Si": 3, "O_O_bonds": 0}, "structure_from_the_learned_potentials": {"cell_angstrom": [10.5, 10.5, 30.0], "elements": "O O O Si O O Si Si O O O O O O Si O O Si Si O O O Si O O Si Si Si Si O O O Si Si O O O O O O O O O Si O Si O O O O O O Si Si Si O Si O Si O Si O O Si O Si Si O O O O O O O Hf Hf O O O Hf O O O Hf O Hf Hf O O O O Hf O Hf O O Hf O Hf O Hf O O Hf O Hf O O O O O O Hf O O O O Hf Hf Hf O O O O O Hf O Hf O O O Hf Hf Hf O O Hf O Hf O O O O O O O Lu O O O O C C O O Lu C O O C O O O C O C O", "tags": "01010100010011000111100111110000001010000111001100110011100000001111001121211112211112222111111121111222212212222111221122211112121121122122112111111111111111111111111", "positions_angstrom": [[1.491, 1.993, 8.775], [2.29, 4.126, 10.162], [9.067, 2.102, 5.269], [5.44, 8.092, 11.879], [9.126, 8.83, 7.427], [2.848, 5.634, 12.183], [10.117, 4.784, 8.151], [3.852, 3.66, 6.438], [1.049, 8.034, 7.494], [5.174, 8.258, 10.265], [8.272, 7.332, 5.426], [5.706, 0.946, 7.996], [7.455, 2.24, 9.606], [0.421, 10.118, 8.95], [5.2, 6.271, 7.053], [8.322, 10.027, 5.232], [3.523, 3.583, 7.998], [0.71, 0.961, 9.76], [2.275, 4.181, 11.764], [0.691, 4.135, 12.168], [6.241, 9.428, 12.353], [2.605, 4.09, 5.526], [10.39, 8.672, 8.429], [1.393, 0.849, 11.288], [9.47, 6.124, 11.875], [8.452, 2.16, 10.879], [6.533, 0.27, 11.526], [9.896, 4.626, 11.329], [1.323, 4.971, 5.9], [8.034, 4.657, 5.623], [4.728, 7.453, 6.047], [4.507, 6.543, 8.5], [7.152, 0.854, 8.747], [3.943, 8.838, 6.343], [2.719, 7.515, 10.128], [4.949, 4.838, 6.348], [10.123, 4.767, 9.746], [9.481, 3.463, 7.447], [6.614, 1.457, 5.55], [8.233, 0.871, 7.528], [0.058, 4.29, 5.161], [6.943, 10.312, 9.98], [3.125, 2.906, 12.358], [3.988, 7.893, 9.183], [1.112, 4.947, 7.528], [1.286, 8.006, 5.881], [9.852, 1.625, 10.307], [3.806, 2.015, 9.963], [4.82, 10.1, 5.916], [6.773, 6.34, 7.314], [8.672, 3.609, 11.584], [10.074, 7.893, 9.873], [9.26, 3.594, 5.83], [5.319, 1.043, 6.406], [2.747, 2.934, 9.183], [3.91, 7.938, 12.482], [3.719, 1.61, 11.506], [9.29, 6.03, 7.512], [9.034, 8.709, 5.802], [0.013, 8.662, 5.153], [8.076, 6.075, 6.43], [2.578, 8.879, 5.492], [1.52, 6.485, 5.404], [8.101, 0.973, 5.905], [5.214, 1.166, 11.867], [2.669, 7.197, 11.722], [10.151, 7.637, 11.477], [1.152, 7.659, 12.101], [3.565, 8.89, 7.922], [4.25, 2.17, 6.01], [2.731, 0.275, 11.604], [7.802, 1.176, 12.004], [6.897, 5.428, 24.141], [5.34, 0.393, 20.572], [4.185, 5.665, 24.241], [4.408, 9.059, 20.546], [3.754, 6.706, 15.796], [2.538, 3.66, 20.801], [5.128, 7.167, 20.491], [4.302, 1.762, 24.28], [8.209, 0.313, 24.283], [0.199, 10.401, 20.849], [10.386, 5.964, 18.638], [9.38, 8.891, 20.427], [0.176, 1.514, 18.685], [6.966, 7.355, 23.454], [1.403, 3.621, 22.671], [5.263, 7.378, 24.674], [10.483, 3.545, 24.26], [2.596, 0.7, 20.826], [2.674, 1.888, 18.627], [8.124, 7.175, 13.604], [5.834, 3.91, 12.517], [9.248, 5.521, 20.571], [8.212, 1.437, 21.925], [7.571, 7.894, 17.112], [9.559, 9.135, 24.076], [5.609, 8.947, 18.735], [3.943, 5.372, 20.43], [5.142, 3.614, 20.724], [9.362, 1.702, 20.209], [8.025, 8.113, 24.847], [8.312, 6.238, 22.31], [9.175, 5.164, 23.834], [5.692, 2.011, 22.847], [1.488, 0.1, 19.209], [2.716, 2.171, 23.198], [4.895, 5.452, 22.426], [8.155, 7.228, 19.715], [2.331, 5.077, 23.678], [2.98, 0.054, 24.44], [8.484, 9.068, 22.365], [6.387, 3.933, 22.692], [1.664, 7.231, 16.65], [3.251, 9.302, 22.185], [0.238, 8.809, 18.814], [10.258, 6.824, 24.32], [4.174, 8.992, 23.91], [6.335, 7.114, 18.87], [3.99, 2.012, 20.121], [4.632, 3.712, 24.755], [5.493, 0.072, 24.4], [8.02, 3.352, 23.739], [5.26, 5.377, 18.775], [2.505, 6.658, 21.192], [6.568, 3.745, 19.121], [5.336, 2.222, 18.557], [9.386, 1.857, 23.617], [9.174, 8.434, 12.497], [0.207, 0.407, 24.228], [2.523, 5.51, 18.881], [9.01, 6.373, 17.212], [6.829, 0.172, 22.774], [1.472, 7.185, 19.439], [9.122, 6.412, 15.263], [2.878, 7.405, 24.136], [1.688, 0.275, 22.707], [2.783, 8.831, 19.333], [1.295, 6.882, 22.929], [5.8, 8.826, 22.507], [0.278, 1.994, 22.096], [0.032, 5.118, 22.234], [0.837, 8.851, 23.043], [8.272, 10.331, 19.691], [7.683, 5.196, 17.966], [2.839, 3.686, 15.561], [1.325, 3.601, 18.887], [7.144, 10.032, 16.587], [5.133, 3.371, 15.406], [7.383, 8.532, 14.968], [7.482, 4.891, 13.818], [6.651, 4.401, 13.147], [2.712, 6.956, 16.222], [0.138, 9.997, 15.18], [1.772, 10.304, 16.796], [6.594, 0.429, 18.59], [10.424, 3.288, 15.736], [7.899, 2.26, 18.927], [10.164, 2.644, 14.824], [3.988, 3.522, 15.476], [6.434, 6.959, 12.505], [0.062, 7.219, 20.956], [10.043, 3.7, 20.072], [7.355, 8.876, 16.195], [0.17, 3.95, 16.674], [0.951, 10.153, 15.977], [7.506, 4.329, 20.883]]}, "structure_after_r2SCAN": {"cell_angstrom": [10.5, 10.5, 30.0], "elements": "O O O Si O O Si Si O O O O O O Si O O Si Si O O O Si O O Si Si Si Si O O O Si Si O O O O O O O O O Si O Si O O O O O O Si Si Si O Si O Si O Si O O Si O Si Si O O O O O O O Hf Hf O O O Hf O O O Hf O Hf Hf O O O O Hf O Hf O O Hf O Hf O Hf O O Hf O Hf O O O O O O Hf O O O O Hf Hf Hf O O O O O Hf O Hf O O O Hf Hf Hf O O Hf O Hf O O O O O O O Lu O O O O C C O O Lu C O O C O O O C O C O", "tags": "01010100010011000111100111110000001010000111001100110011100000001111001121211112211112222111111121111222212212222111221122211112121121122122112111111111111111111111111", "positions_angstrom": [[1.491, 1.993, 8.775], [2.342, 4.037, 10.19], [9.067, 2.102, 5.269], [5.212, 8.338, 11.797], [9.126, 8.83, 7.427], [2.768, 5.506, 12.246], [10.117, 4.784, 8.151], [3.852, 3.66, 6.438], [1.049, 8.034, 7.494], [4.966, 8.48, 10.206], [8.272, 7.332, 5.426], [5.706, 0.946, 7.996], [7.498, 2.243, 9.58], [0.382, 10.071, 9.087], [5.2, 6.271, 7.053], [8.322, 10.027, 5.232], [3.523, 3.583, 7.998], [0.802, 0.968, 9.85], [2.255, 4.02, 11.785], [0.638, 4.084, 12.173], [6.089, 9.573, 12.33], [2.605, 4.09, 5.526], [10.39, 8.672, 8.429], [1.762, 0.935, 11.121], [9.431, 6.101, 11.78], [8.479, 2.12, 10.865], [6.43, 0.44, 11.517], [9.879, 4.562, 11.296], [1.323, 4.971, 5.9], [8.034, 4.657, 5.623], [4.728, 7.453, 6.047], [4.507, 6.543, 8.5], [7.152, 0.854, 8.747], [3.943, 8.838, 6.343], [2.685, 7.348, 10.104], [4.949, 4.838, 6.348], [10.152, 4.748, 9.738], [9.481, 3.463, 7.447], [6.614, 1.457, 5.55], [8.233, 0.871, 7.528], [0.058, 4.29, 5.161], [6.929, 10.35, 10.0], [3.035, 2.798, 12.48], [3.9, 7.873, 9.154], [1.112, 4.947, 7.528], [1.286, 8.006, 5.881], [9.9, 1.618, 10.359], [3.761, 1.845, 10.021], [4.82, 10.1, 5.916], [6.773, 6.34, 7.314], [8.622, 3.608, 11.547], [10.136, 7.688, 9.719], [9.26, 3.594, 5.83], [5.319, 1.043, 6.406], [2.813, 2.824, 9.208], [3.839, 7.758, 12.491], [3.489, 1.319, 11.612], [9.29, 6.03, 7.512], [9.034, 8.709, 5.802], [0.013, 8.662, 5.153], [8.076, 6.075, 6.43], [2.578, 8.879, 5.492], [1.52, 6.485, 5.404], [8.101, 0.973, 5.905], [5.272, 1.495, 11.778], [2.632, 7.034, 11.698], [10.201, 7.579, 11.306], [1.12, 7.544, 12.064], [3.565, 8.89, 7.922], [4.25, 2.17, 6.01], [3.529, -0.087, 12.402], [7.831, 1.165, 12.006], [6.426, 5.606, 23.234], [4.878, 0.574, 19.71], [3.714, 5.843, 23.334], [3.963, 9.228, 19.654], [3.992, 7.114, 15.541], [2.084, 3.856, 19.9], [4.683, 7.342, 19.596], [3.83, 1.941, 23.373], [7.738, 0.492, 23.376], [-0.236, 10.551, 19.904], [10.052, 6.028, 17.856], [8.93, 9.061, 19.517], [-0.289, 1.677, 17.776], [6.495, 7.534, 22.548], [0.932, 3.799, 21.765], [4.792, 7.556, 23.767], [10.012, 3.724, 23.353], [2.116, 0.886, 19.926], [2.22, 2.049, 17.756], [8.013, 7.21, 13.022], [5.584, 4.289, 11.708], [8.772, 5.663, 19.672], [7.754, 1.608, 21.028], [7.07, 8.082, 16.322], [9.088, 9.314, 23.169], [5.129, 9.141, 17.882], [3.502, 5.552, 19.538], [4.695, 3.796, 19.851], [8.929, 1.862, 19.304], [7.554, 8.292, 23.94], [7.841, 6.416, 21.403], [8.704, 5.343, 22.928], [5.221, 2.19, 21.94], [1.06, 0.29, 18.248], [2.244, 2.35, 22.292], [4.424, 5.63, 21.519], [7.725, 7.427, 18.818], [1.86, 5.256, 22.771], [2.509, 0.232, 23.533], [8.013, 9.247, 21.459], [5.916, 4.112, 21.786], [1.736, 7.573, 15.904], [2.777, 9.486, 21.288], [-0.264, 8.898, 17.857], [9.787, 7.003, 23.414], [3.703, 9.17, 23.003], [5.874, 7.288, 17.951], [3.518, 2.198, 19.258], [4.161, 3.891, 23.848], [5.022, 0.251, 23.494], [7.549, 3.53, 22.832], [4.825, 5.545, 17.896], [2.067, 6.843, 20.319], [6.127, 3.925, 18.25], [4.86, 2.417, 17.7], [8.915, 2.035, 22.71], [9.139, 8.492, 12.097], [-0.264, 0.586, 23.321], [2.135, 5.724, 17.999], [8.632, 6.684, 16.571], [6.358, 0.35, 21.868], [1.054, 7.362, 18.571], [8.906, 6.435, 14.74], [2.407, 7.584, 23.229], [1.217, 0.454, 21.8], [2.313, 9.023, 18.48], [0.824, 7.061, 22.022], [5.329, 9.005, 21.6], [-0.187, 2.156, 21.2], [-0.445, 5.284, 21.329], [0.366, 9.03, 22.136], [7.802, 10.506, 18.828], [7.317, 5.416, 17.312], [2.472, 3.969, 15.532], [0.869, 3.801, 17.915], [6.862, 10.276, 15.832], [4.728, 3.82, 15.006], [7.597, 8.858, 14.317], [7.041, 4.951, 13.406], [6.3, 4.629, 12.53], [2.868, 7.341, 15.71], [0.049, 9.842, 14.218], [1.469, 10.502, 15.941], [6.129, 0.622, 17.686], [9.839, 3.053, 15.043], [7.435, 2.433, 18.07], [9.517, 2.235, 14.301], [3.601, 3.884, 15.23], [6.298, 7.12, 12.136], [-0.384, 7.407, 20.085], [9.604, 3.841, 19.182], [7.169, 9.139, 15.439], [-0.362, 3.893, 15.82], [0.77, 10.171, 15.044], [7.062, 4.47, 20.031]]}, "run_times": ["melt and quench of 2 cells with the learned potential PET-MAD, 64 runs (167 atoms): 2,391 to 5,762 s each on 4 vCPUs (AMD EPYC, Intel Xeon).", "r²SCAN relaxation, 122 runs (167 atoms): 195 to 1,183 s each on 16 vCPUs (AMD EPYC, Intel Xeon).", "HSE06 single point, 4 runs (167 atoms): 502 to 599 s each on 16 vCPUs (AMD EPYC).", "r²SCAN relaxation (167 atoms): 534 s on 16 vCPUs (AMD EPYC)."]}